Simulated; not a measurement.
{"formula": "RbC2O2", "space_group": "C2/m", "property": "phonon spectrum", "method": {"name": "harmonic phonons by finite displacements in r²SCAN", "program": "The DFT code for the forces and phonopy 4.13 for the interpolation, with our own scripts for the force constants and sums", "known_error": "In our tests of r²SCAN on insulators without moments, the highest optical frequency at Γ, without any longitudinal shift, was typically 1.3% from the measured one (91 crystals) and the entropy at 298 K 1.2% (62), with nine in ten within about 6 and 4%, but one soft polar mode was 30% too low."}, "notes": ["The force constants are from frozen waves at 9 distinct wavevectors, on a superlattice that is at least 13 Å across.", "The LO–TO splitting is from Born charges and ε∞ found by perturbation theory with r²SCAN.", "The sums over the modes are given whether or not the crystal survives to each temperature, and leave out anharmonicity and thermal expansion.", "An instability between the calculated wavevectors could be missed, as could a weak one to a uniform strain.", "The Debye temperature is that of a Debye spectrum with the same mean frequency, and can lie far from the usual one, which rests on the sound waves.", "The dispersion's lines are in the reciprocal axes of the conventional cell, and run from Γ up to the wave that doubles the primitive cell. A point with * is interpolated, which is least sure for the lowest branches, and can make a real mode imaginary. At ζ = 0 the longitudinal modes have their shift for that direction.", "Wavevectors q are in the reciprocal axes of the conventional cell.", "The remaining notes are on the crystal's structure and ground state.", "The gap in r²SCAN is typically 20 to 30% too narrow, by our tests."], "values": {"has_imaginary_modes": false, "highest_frequency_cm-1": 1799, "optical_frequencies_at_gamma_cm-1": [74, 84, 84, 95, 100, 116, 122, 122, 148, 172, 231, 272, 322, 335, 644, 658, 661, 716, 803, 857, 1080, 1092, 1096, 1516, 1528, 1623, 1796], "frequencies_at_zone_boundary_cm-1": {"q = (1, 0, 0)": [38, 42, 55, 56, 64, 92, 93, 102, 114, 115, 120, 154, 189, 241, 294, 324, 331, 644, 658, 661, 717, 803, 857, 1080, 1094, 1097, 1549, 1575, 1609, 1796], "q = (1/2, 1/2, 0)": [38, 50, 64, 70, 79, 93, 98, 106, 111, 127, 130, 143, 184, 235, 272, 326, 333, 646, 658, 661, 716, 803, 857, 1079, 1092, 1098, 1514, 1604, 1632, 1796], "q = (1/2, 1/2, 1/2)": [39, 46, 53, 76, 79, 95, 104, 108, 119, 121, 125, 159, 161, 242, 270, 327, 337, 646, 658, 661, 716, 802, 857, 1079, 1093, 1097, 1524, 1546, 1638, 1798], "q = (1, 0, 1/2)": [40, 51, 64, 68, 78, 96, 96, 108, 110, 116, 121, 131, 165, 261, 291, 322, 334, 644, 657, 661, 718, 802, 857, 1080, 1094, 1096, 1519, 1554, 1626, 1799], "q = (0, 0, 1/2)": [54, 66, 69, 72, 93, 96, 98, 100, 105, 120, 144, 145, 145, 242, 273, 322, 332, 644, 658, 661, 719, 802, 857, 1079, 1094, 1096, 1509, 1558, 1633, 1798]}, "dispersion_cm-1": {"(ζ, 0, 0)": {"ζ = 0": [0, 0, 0, 74, 84, 84, 100, 112, 116, 122, 143, 148, 172, 240, 272, 322, 339, 644, 658, 661, 716, 803, 857, 1080, 1094, 1096, 1528, 1577, 1623, 1796], "ζ = 1/2*": [25, 32, 45, 70, 75, 76, 99, 110, 113, 125, 131, 151, 181, 240, 282, 323, 334, 642, 658, 661, 718, 803, 857, 1080, 1093, 1097, 1536, 1577, 1618, 1796], "ζ = 1": [38, 42, 55, 56, 64, 92, 93, 102, 114, 115, 120, 154, 189, 241, 294, 324, 331, 644, 658, 661, 717, 803, 857, 1080, 1094, 1097, 1549, 1575, 1609, 1796]}, "(0, ζ, 0)": {"ζ = 0": [0, 0, 0, 74, 84, 84, 95, 100, 116, 122, 148, 164, 172, 231, 272, 327, 335, 644, 658, 661, 716, 803, 857, 1080, 1092, 1098, 1516, 1623, 1624, 1796], "ζ = 1/2*": [30, 55, 68, 72, 84, 87, 93, 104, 113, 126, 128, 142, 185, 234, 272, 330, 331, 645, 658, 661, 715, 803, 857, 1080, 1092, 1098, 1520, 1601, 1632, 1797], "ζ = 1": [38, 42, 55, 56, 64, 92, 93, 102, 114, 115, 120, 154, 189, 241, 294, 324, 331, 644, 658, 661, 717, 803, 857, 1080, 1094, 1097, 1549, 1575, 1609, 1796]}, "(0, 0, ζ)": {"ζ = 0": [0, 0, 0, 74, 84, 84, 96, 100, 116, 122, 148, 148, 172, 248, 272, 322, 339, 644, 658, 661, 716, 803, 857, 1080, 1093, 1096, 1528, 1568, 1623, 1796], "ζ = 1/4*": [32, 43, 58, 76, 82, 87, 97, 101, 114, 126, 134, 149, 165, 244, 274, 323, 335, 642, 659, 660, 717, 802, 857, 1080, 1094, 1097, 1520, 1567, 1626, 1796], "ζ = 1/2": [54, 66, 69, 72, 93, 96, 98, 100, 105, 120, 144, 145, 145, 242, 273, 322, 332, 644, 658, 661, 719, 802, 857, 1079, 1094, 1096, 1509, 1558, 1633, 1798]}}, "density_of_states": {"bin_width_cm-1": 100, "percent_of_modes": [22, 21, 7, 7, 0, 0, 10, 3, 7, 0, 10, 0, 0, 0, 0, 6, 4, 3]}, "mean_frequency_cm-1": 553, "mean_frequency_by_element_cm-1": {"Rb": 77, "C": 898, "O": 445}, "debye_temperature_of_the_mean_frequency_K": 1060, "widest_gap_cm-1": 411, "branch_groups": [{"branches": 13, "range_cm-1": [0, 189], "kinetic_energy_percent": {"Rb": 46, "O": 39, "C": 15}}, {"branches": 2, "range_cm-1": [231, 294], "kinetic_energy_percent": {"O": 80, "C": 19}}, {"branches": 2, "range_cm-1": [322, 341], "kinetic_energy_percent": {"O": 87, "C": 13}}, {"branches": 1, "range_cm-1": [641, 647], "kinetic_energy_percent": {"O": 73, "C": 27}}, {"branches": 2, "range_cm-1": [657, 661], "kinetic_energy_percent": {"C": 86, "O": 14}}, {"branches": 1, "range_cm-1": [715, 719], "kinetic_energy_percent": {"O": 75, "C": 25}}, {"branches": 1, "range_cm-1": [802, 803], "kinetic_energy_percent": {"C": 95}}, {"branches": 1, "range_cm-1": [857, 857], "kinetic_energy_percent": {"C": 87, "O": 13}}, {"branches": 1, "range_cm-1": [1079, 1080], "kinetic_energy_percent": {"C": 100}}, {"branches": 2, "range_cm-1": [1092, 1098], "kinetic_energy_percent": {"C": 72, "O": 28}}, {"branches": 3, "range_cm-1": [1509, 1642], "kinetic_energy_percent": {"C": 72, "O": 28}}, {"branches": 1, "range_cm-1": [1795, 1799], "kinetic_energy_percent": {"C": 75, "O": 25}}], "zero_point_energy_meV_per_atom": 102.8, "vibrational_free_energy_meV_per_atom": {"50 K": 102, "100 K": 99, "200 K": 84, "298 K": 64, "600 K": -31, "1000 K": -204}, "vibrational_entropy_J_per_K_mol_atoms": {"50 K": 3.8, "100 K": 9.4, "200 K": 17.5, "298 K": 23.3, "600 K": 36.0, "1000 K": 47.1}, "isochoric_heat_capacity_J_per_K_mol_atoms": {"50 K": 6.0, "100 K": 10.0, "200 K": 13.5, "298 K": 15.8, "600 K": 20.4, "1000 K": 22.8}, "isochoric_specific_heat_at_298_K_J_per_g_K": 0.56, "mean_on_site_force_constant_N_per_m": {"Rb": 35, "C": 766, "O": 384}, "rms_displacement_along_one_axis_at_298_K_Å": {"Rb": 0.159, "C": 0.144, "O": 0.17}, "rms_displacement_along_one_axis_at_0_K_Å": {"Rb": 0.055, "C": 0.064, "O": 0.076}, "rms_displacement_by_axis_at_298_K_Å": {"Rb": {"a": 0.174, "b": 0.147, "c": 0.153}, "C": {"a": 0.161, "b": 0.118, "c": 0.148}, "O": {"a": 0.187, "b": 0.139, "c": 0.178}}}, "structure": {"cell": {"a": 10.587, "b": 6.816, "c": 4.544, "beta": 92.59}, "sites": [["Rb", "4i", 0.1541, 0, 0.2942], ["C", "8j", 0.0508, 0.3918, 0.894], ["O", "8j", 0.1114, 0.26, 0.7706]], "relaxed_in": "r²SCAN", "starting_structure": "a calculated one from the Materials Project"}, "ground_state": {"method": "r²SCAN", "program": "dft", "energy_above_hull_meV_per_atom": 247, "magnetic_order": "none"}, "notes_on_the_results": {"notes": ["The optical frequencies at Γ are without the shift of the longitudinal modes, which takes none above the highest.", "The zone's boundary is listed only where a wave doubles the cell. The softest mode there has 63% of its kinetic energy on Rb, 19% on O and 18% on C, and moves the atoms mostly along c."]}, "run_times": {"this_property": ["r²SCAN single point, 17 runs (10 atoms, 128 k-points): 19 to 34 s each on 4 vCPUs (Intel Xeon), summing to 7.6 min.", "r²SCAN single point, 87 runs: from 6 s (20 atoms, 64 k-points) to 54 s (40 atoms, 32 k-points) on 16 vCPUs, summing to 29 min.", "r²SCAN DFPT permittivity and Born charges with their ground state (10 atoms, 60 k-points, further k-points of its own for the field's response): 12 s on 16 vCPUs (Intel Xeon).", "phonopy, phonon spectrum and thermal properties from given force constants (10 atoms): 3 s on 4 vCPUs (AMD EPYC).", "phonopy, phonon density of states from given force constants (10 atoms): 2 s on 4 vCPUs (AMD EPYC).", "phonopy, phonon dispersion from given force constants (10 atoms): 2 s on 4 vCPUs (AMD EPYC).", "Together these used 8.4 vCPU-hours."]}}